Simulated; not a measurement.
{"formula": "Ba2VCl6", "space_group": "P2_1/c", "property": "magnetic ordering temperature, exchange couplings and magnons", "method": {"name": "r²SCAN+U+rVV10 (U = 1 eV on V) fit to collinear orders' energies, with a classical Monte Carlo", "program": "The DFT code and UppASD 6.0.2", "known_error": "On oxides and fluorides with a U it was mostly too low, and came within a quarter of the measured ordering temperature for 7 of 9 in our first test but only 1 of 11 in a second, where it gave 0.1 to 2 times the measured one, and it was far too high for a ferromagnetic iodide."}, "notes": ["These values belong to the calculated collinear order, which may well not be the real one, and another order would have others.", "The couplings are from the energies of collinear orders, with the relaxed crystal held. 13 runs were made, in cells of up to 36 atoms. The k-meshes have 12 to 24 points.", "The magnons are from linear spin-wave theory without anisotropy.", "The Curie–Weiss temperature is much rougher than an ordering temperature, and can have the wrong sign where couplings compete.", "A coupling's neighbours are the number of such pairs that an atom of its first site has, on average.", "With the same couplings, quantum spins S would have mean-field and Curie–Weiss temperatures (S + 1)/S times as large as these classical ones.", "With a U the couplings and magnons may still be too strong. Classical spins order too low, which can hide that in the temperature.", "The remaining notes are on the crystal's structure and ground state.", "In our tests on five chlorides and bromides, the gap in r²SCAN with a U was up to 1.5 eV too narrow.", "r²SCAN+U+rVV10 can choose the wrong magnetic order, or give one to a crystal that really has none."], "caution": "The crystal's structure or ground state is in some doubt; see the notes after the results.", "structure": {"cell": {"a": 6.508, "b": 7.826, "c": 11.426, "beta": 122.95}, "sites": [["Ba", "4e", 0.2859, 0.1003, 0.7418], ["V", "2a", 0, 0, 0], ["Cl", "4e", 0.1706, 0.0179, 0.2534], ["Cl", "4e", 0.2066, 0.7132, 0.0455], ["Cl", "4e", 0.3614, 0.1656, 0.0417]], "relaxed_in": "r²SCAN+U+rVV10 (U = 1 eV on V)", "starting_structure": "a calculated one from the Alexandria database"}, "values": {"neel_temperature_K": 1.0, "mean_field_temperature_K": 1.4, "curie_weiss_temperature_K": -1.2, "model_keeps_the_order": true, "magnon_bandwidth_meV": 0.36, "fastest_magnon_speed_km_per_s": 0.19, "slowest_magnon_speed_km_per_s": 0.06, "mean_spins_with_what_they_induce_μB": {"V": 3.0}, "chief_couplings": [{"pair": "V–V", "distance_Å": 6.51, "neighbours": 2, "spins": "parallel", "J_meV": 0.05}, {"pair": "V–V", "distance_Å": 6.92, "neighbours": 4, "spins": "opposed", "J_meV": -0.03}, {"pair": "V–V", "distance_Å": 7.06, "neighbours": 4, "spins": "opposed", "J_meV": -0.06}, {"pair": "V–V", "distance_Å": 7.83, "neighbours": 2, "spins": "parallel", "J_meV": -0.03}]}, "ground_state": {"method": "r²SCAN+U+rVV10", "program": "dft", "energy_above_hull_meV_per_atom": 3, "magnetic_order": "antiferromagnetic", "kind_of_order_is_decided_in_this_method": false}, "notes_on_the_results": {"notes": ["They are fitted to E = −Σ J e·e over pairs of unit vectors, so a positive J favours parallel spins. There are 4 couplings, out to 7.8 Å, which take in those of longer bonds. The fit misses the energies by 0.00 meV per spin, where those energies span 0.34 meV per spin.", "All of one atom's couplings add up to: V +0.37 meV. In such a sum each counts as positive where it favours this order. In the model, parallel spins lie 0.34 meV per spin above this order, with the structure held.", "In the model this order is stable against every small turn, so no spiral, canting or other order lies lower.", "The remaining notes are on the crystal's structure and ground state.", "The magnetic order is undecided, since the lowest states are too close to rank with confidence.", "The gap depends on the order: in r²SCAN+U+rVV10 and on the same k-points, another state, with a net moment of 3.0 μB per formula unit, has a gap that is 0.12 eV narrower."]}, "run_times": {"this_property": ["r²SCAN+U+rVV10 single point, 13 runs (spin-polarised): from 10 s (18 atoms, 24 k-points) to 56 s (36 atoms, 12 k-points) on 16 vCPUs, summing to 4.4 min.", "UppASD, classical Heisenberg Monte Carlo temperature scan with the model's ground state and spin waves (2 spins and 12 couplings per cell, supercells of some thousands of spins): 16 s on 16 vCPUs (Intel Xeon).", "Together these used 75 vCPU-minutes."]}}